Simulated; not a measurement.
{"formula": "Sc2MnCo5B2", "space_group": "P4/mbm", "property": "magnetic moments under pressure", "method": {"name": "r²SCAN, from cells of slightly less and more volume with the shape and atoms relaxed, at 0 K", "program": "dft", "known_error": "In our tests of r²SCAN on three strongly magnetic metals, the net moment's fall with pressure was within 12% of the measured one in two of them, but three times too small in YFe₂, and in 29 crystals whose d ln m/d ln V was 1 or more, another meta-GGA found no magnetic order in half, and typically differed by a factor of two in the rest."}, "notes": ["The remaining notes are on the crystal's structure and ground state.", "r²SCAN puts the magnetic metals Cr, Fe and Co too low in energy beside many of their compounds, so one that has been made can seem unstable, most of all where that element is among its competing phases.", "r²SCAN can give a metal moments that are too large, or that the real one lacks, and can choose the wrong order."], "caution": "The crystal's structure or ground state is in some doubt; see the notes after the results.", "values": {"log_moment_slope_with_log_volume": 1.56, "hydrostatic_bulk_modulus_GPa": 172}, "structure": {"cell": {"a": 8.73, "c": 2.945}, "sites": [["Sc", "4g", 0.1761, 0.6761, 0], ["Mn", "2a", 0, 0, 0], ["Co", "2c", 0, 0.5, 0.5], ["Co", "8j", 0.0684, 0.2227, 0.5], ["B", "4g", 0.3796, 0.8796, 0]], "relaxed_in": "r²SCAN", "starting_structure": "a guess, made by putting other elements into another crystal's structure, and relaxing or resizing it with learned potentials"}, "ground_state": {"method": "r²SCAN", "program": "dft", "energy_above_hull_meV_per_atom": 11, "magnetic_order": "antiferromagnetic", "kind_of_order_is_decided_in_this_method": false}, "notes_on_the_results": {"notes": ["With 2% less and more volume (steps of 0.02 in ln V), and the shape and atoms relaxed, in the same magnetic order, the pressure changes by +3.62 and −3.27 GPa, which is a bulk modulus of 172 GPa. Each 1% of volume changes a by 0.33% and c by 0.35%.", "The integral of the spin density's size, which is 0.88 μB per atom, changes by −3.03% when squeezed and by +3.20% when stretched, so d ln m/d ln V is 1.56.", "The remaining notes are on the crystal's structure and ground state.", "The magnetic order is undecided, since the lowest states are too close to rank with confidence.", "In its magnetic order, a distortion strains the crystal by up to 0.2%, which is averaged out in the structure that is given."]}, "run_times": {"this_property": ["r²SCAN relaxation in a fixed cell, 6 runs (20 atoms, 384 k-points, spin-polarised): from 2.0 min (3 steps) to 3.7 min (4 steps) on 16 vCPUs (Intel Xeon), summing to 17 min."]}}